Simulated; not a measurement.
{"formula": "CoNi2Cu", "space_group": "R3m", "property": "band gap", "method": {"name": "HSE06, without phonons or spin–orbit coupling", "program": "dft", "known_error": "In our tests HSE06 closed several narrow gaps, of up to 0.3 eV, and an optical one of 0.75 eV. A zero can also be false where the real crystal has a lower symmetry."}, "notes": ["The remaining notes are on the crystal's structure and ground state.", "r²SCAN puts the magnetic metals Cr, Fe and Co too low in energy beside many of their compounds, so one that has been made can seem unstable, most of all where that element is among its competing phases.", "r²SCAN can give a metal moments that are too large, or that the real one lacks, and can choose the wrong order."], "caution": "The crystal's structure or ground state is in some doubt; see the notes after the results.", "structure": {"cell": {"a": 2.467, "c": 24.568}, "sites": [["Co", "3a", 0, 0, 0], ["Ni", "3a", 0, 0, 0.252], ["Ni", "3a", 0, 0, 0.5032], ["Cu", "3a", 0, 0, 0.7526]], "relaxed_in": "r²SCAN", "starting_structure": "a calculated one from the Alexandria database"}, "values": {"band_gap_eV": 0.0}, "ground_state": {"method": "r²SCAN", "program": "dft", "energy_above_hull_meV_per_atom": 62, "band_gap_eV": 0.0, "magnetic_order": "ferromagnetic", "kind_of_order_is_decided_in_this_method": false}, "notes_on_the_results": {"notes": ["Neither spin has a gap at the Fermi level in HSE06.", "The remaining notes are on the crystal's structure and ground state.", "Another structure of this formula, one from Alexandria in space group R-3m, lies 24 meV per atom below the crystal.", "The magnetic order is undecided, since the lowest states are too close to rank with confidence."]}, "run_times": {"this_property": ["HSE06 single point with band energies (4 atoms, 432 k-points, bands at 6 k-points, spin-polarised): 2.0 min on 16 vCPUs (AMD EPYC).", "HSE06 single point (4 atoms, 432 k-points, spin-polarised): 54 s on 16 vCPUs (Intel Xeon).", "Together these used 46 vCPU-minutes."]}}